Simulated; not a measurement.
{"what": "The passage of one Ca atom through monolayer 1H-WS₂ with a vacancy of one W and all its six S neighbours.", "series": ["Metals through monolayer 1H-WS₂ with a vacancy of one W and all its six S neighbours (the metal changes)", "Ca through openings in monolayer 1H-WS₂ (the opening changes)"], "method": "Plane-wave PAW DFT in our DFT code, with a smooth cutoff about 330 eV, Gaussian smearing of 0.01 eV, a dipole correction and a search for lower electronic states at each minimum and top. Structures, and every value that names no other method, are from r²SCAN+rVV10 on Γ alone, at its own lattice constant. The values of HSE06+rVV10, rev-vdW-DF2, RPBE are single points at those structures, and not their own minima or saddles. HSE06's rVV10 has our DFT code's own fitted damping. RPBE has no dispersion. Each value under energies includes the change that r²SCAN+rVV10 gave on a Γ-centred 3×3 k-mesh. The periodic cell is neutral, with one guest, and the sheet free-standing, with no substrate, metal film or field. Energies are static, with no zero-point or thermal terms, and with collinear spin and no spin–orbit coupling.", "search": "The learned potential PET-MAD-S 1.6 proposed the structures: it dropped the atom on up to ten spots of each face (or of one, where they're alike) and put it at 16 random places in the sheet, all within 3.8 Å of the defect's middle, and relaxed 3 ways through, of which 1 had its minima relaxed in DFT. The minima and tops given here were then relaxed in r²SCAN+rVV10, with every atom free and the cell fixed, the tops by a climbing elastic band. The atom was also dropped into the widest channel in r²SCAN+rVV10 itself. The path is the lowest over all those hops, which may be joined through copies by symmetry. Hops that looked far lower than the highest weren't climbed. No path was tried on which the atom stays behind in place of one of the sheet's, so a lower route may exist. The landings and the path were chosen on the coarser k-mesh. In choosing the deepest minimum, one more within 0.15 eV of the lowest was also compared on the finer one.", "lab_check": "The barriers are unchecked, as we found no measured one for a metal's passage through a known opening. Against related measurements, mostly on supported sheets or bulk crystals, r²SCAN+rVV10 missed two of our marks. Taking a top under the free atom's energy plus 0.3 eV as passable, it gave 4 of 5 reported outcomes (3 of them inferred with DFT's help), but not the only one that was blocked, Au at bilayer silica. For K on graphene it gave a binding 46% (0.46 eV) stronger, and a height just over 7% lower, than those on graphite, against marks of 25% and 7%. It met our marks on 6 bond lengths in graphene's holes (1.2% off on average; 4 are EXAFS fits of N-doped carbon powders) and on adatoms' sites and magnetism (5 of 6 right, but not Co's site).", "known_errors": "The search can miss a lower path or minimum. A second one, with other random starts and twice the effort, moved 5 of 58 random cases' barriers by over 0.1 eV: one down by 0.4 eV (53%), and four up by 8 to 14%. Another learned potential led DFT to a barrier over 0.1 eV lower in 2 of 27 (by 4 to 5%), and to such a deeper minimum in 1 of 28 (by 7% of its binding). Cells about twice as large moved 10 barriers by 0.05 eV on average (1.5% of their mean, but 45% of the smallest), and their binding energies by up to 7%, though the cases that depend most on the k-mesh weren't among them. In 4 cases VASP, on the same structures, differed by up to 0.02 eV in the barrier (at most 8%) and up to 0.13 eV in the binding energy (29% of that one).", "definitions": "A minimum counts if the guest has pulled none of the sheet's atoms from its place and lies within 4.6 Å of the defect's axis, or else only where no other was found. A landing is the lowest such one that an atom dropped from that side relaxed into, which can lie within the sheet, or at which the proposed paths stopped at over 2.1 Å from the middle on that side, if the way from there has the same top. A barrier is the path's top over that landing, so it leaves out the energy to get away again afterwards. The binding energy is the free atom's and the empty sheet's, less that of the deepest minimum that counts, which needn't lie on the path. A height is over the sheet's middle plane, as that lies about the atom. The solid metal is fcc Ca.", "empty_sheet": {"cell": "W26S48", "unstrained_lattice_constant_A": 3.17, "faces_are_alike": true, "widest_straight_channel_radius_to_the_nuclei_A": 3.11, "cell_moment_muB": {"r²SCAN+rVV10": 4.0, "HSE06+rVV10": 4.0, "rev-vdW-DF2": 2.0, "RPBE": 4.0}, "highest_filled_and_lowest_empty_level_from_the_upper_vacuum_eV": {"r²SCAN+rVV10": [-5.6, -5.21], "HSE06+rVV10": [-5.9, -5.0]}, "about": "This is the lowest form that was found from starts near the plain cut. One whose atoms have hopped to other sites could be lower.", "largest_move_as_the_opening_relaxed_A": 0.34}, "free_atom_moment_muB": {"r²SCAN+rVV10": 0.0, "HSE06+rVV10": 0.0, "rev-vdW-DF2": 0.0, "RPBE": 0.0}, "outcome": "In r²SCAN+rVV10 the opening holds the atom 4.5 eV more tightly than the perfect sheet does, so getting away costs more than passing.", "energies": {"barrier_from_above_eV": {"r²SCAN+rVV10": 0.68, "HSE06+rVV10": 0.51, "rev-vdW-DF2": 0.59, "RPBE": 0.72}, "binding_energy_eV": {"r²SCAN+rVV10": 5.7, "HSE06+rVV10": 5.45, "rev-vdW-DF2": 5.22, "RPBE": 4.78}, "top_over_the_free_atom_eV": {"r²SCAN+rVV10": -5.02, "HSE06+rVV10": -4.94, "rev-vdW-DF2": -4.64, "RPBE": -4.06}, "deepest_minimum_over_the_solid_metal_eV": {"r²SCAN+rVV10": -3.46}, "top_over_the_solid_metal_eV": {"r²SCAN+rVV10": -2.79}, "deepest_minimum_over_an_adatom_on_the_perfect_sheet_eV": {"r²SCAN+rVV10": -4.48, "HSE06+rVV10": -4.49, "rev-vdW-DF2": -4.36, "RPBE": -4.53}, "top_over_an_adatom_on_the_perfect_sheet_eV": {"r²SCAN+rVV10": -3.81, "HSE06+rVV10": -3.98, "rev-vdW-DF2": -3.78, "RPBE": -3.81}}, "agreement": {"barrier_from_above": "The 4 functionals span 0.21 eV (31% of r²SCAN+rVV10's value), and agree on the sign.", "binding_energy": "The 4 functionals span 0.92 eV (16% of r²SCAN+rVV10's value), and agree on the sign.", "top_over_the_free_atom": "The 4 functionals span 0.96 eV (19% of r²SCAN+rVV10's value), and agree on the sign."}, "rates": {"about": "log₁₀ of the passages a second of an atom at the upper landing, by Arrhenius's law with an assumed, and not calculated, attempt frequency of 10¹³ per second. It leaves out getting away on the far side, and the atom's leaving by easier ways.", "at_100_C": {"r²SCAN+rVV10": 3.8, "HSE06+rVV10": 6.1, "rev-vdW-DF2": 5.0, "RPBE": 3.3, "spread_in_decades": 2.8}, "at_400_C": {"r²SCAN+rVV10": 7.9, "HSE06+rVV10": 9.2, "rev-vdW-DF2": 8.6, "RPBE": 7.6, "spread_in_decades": 1.6}}, "landing_from_above": {"height_A": 1.41, "nearest_neighbours_A": {"S": [3.23, 3.23, 3.28], "W": [3.38, 3.38, 3.41, 3.41, 3.42, 3.42]}, "guest_hirshfeld_moment_muB": 0.12, "guest_bader_charge_e": 1.47, "largest_move_of_a_sheet_atom_A": 0.12, "cell_moment_muB": {"r²SCAN+rVV10": 4.0, "HSE06+rVV10": 4.0, "rev-vdW-DF2": 4.0, "RPBE": 4.0}, "highest_filled_and_lowest_empty_level_from_the_upper_vacuum_eV": {"r²SCAN+rVV10": [-5.3, -5.07], "HSE06+rVV10": [-5.61, -4.95]}}, "top_of_the_path": {"height_A": -0.0, "nearest_neighbours_A": {"W": [3.08, 3.08, 3.15, 3.15, 3.19, 3.19]}, "guest_hirshfeld_moment_muB": 0.23, "guest_bader_charge_e": 1.35, "largest_move_of_a_sheet_atom_A": 0.05, "cell_moment_muB": {"r²SCAN+rVV10": 4.0, "HSE06+rVV10": 4.0, "rev-vdW-DF2": 2.0, "RPBE": 4.0}, "highest_filled_and_lowest_empty_level_from_the_upper_vacuum_eV": {"r²SCAN+rVV10": [-5.67, -5.33], "HSE06+rVV10": [-5.91, -5.23]}, "energy_of_bending_the_sheet_alone_eV": 0.09}, "path": {"about": "From above to below, in r²SCAN+rVV10, without the finer mesh. Energies count from the landing from above, and the images' include the smearing's entropy.", "steps": [{"minimum_eV": 0.0, "height_A": 1.41, "nearest_neighbours_A": {"S": [3.23, 3.23, 3.28], "W": [3.38, 3.38, 3.41, 3.41, 3.42, 3.42]}}, {"hop": "climbed", "top_eV": 0.7, "images_height_A": [1.41, 0.73, -0.0, -0.49, -0.95, -1.42], "images_eV": [0.0, 0.34, 0.7, 0.52, 0.18, 0.0], "images_cell_moment_muB": [4.0, 4.0, 4.0, 4.0, 4.0, 4.0]}, {"minimum_eV": 0.0, "height_A": -1.41, "nearest_neighbours_A": {"S": [3.23, 3.23, 3.28], "W": [3.38, 3.38, 3.41, 3.41, 3.42, 3.42]}}], "crosses_this_far_from_the_axis_A": 0.1}, "structures": {"about": "Cartesian positions in Å, from r²SCAN+rVV10, of the guest and of 24 of the sheet's atoms about its way.", "cell": [[14.265, 8.236, 0.0], [-14.265, 8.236, 0.0], [0.0, 0.0, 17.0]], "empty": ["W 3.11 -0.20 0.00", "S 4.69 -0.93 1.57", "S 4.69 -0.93 -1.57", "S -2.88 1.66 1.50", "S -2.88 1.66 -1.50", "W -1.35 2.82 0.00", "S -1.54 4.54 1.58", "S -1.54 4.54 -1.58", "W 1.37 2.82 0.00", "S 2.90 1.68 1.51", "S 2.90 1.68 -1.51", "S 1.55 4.55 1.58", "S 1.55 4.55 -1.58", "W -1.76 -2.60 0.00", "S -0.01 -3.35 1.51", "S -0.01 -3.35 -1.51", "W 1.73 -2.59 0.00", "S 3.15 -3.60 1.57", "S 3.15 -3.60 -1.57", "S -3.16 -3.61 1.58", "S -3.16 -3.61 -1.58", "S -4.70 -0.94 1.58", "S -4.70 -0.94 -1.58", "W -3.11 -0.24 0.00"], "landing_from_above": ["Ca 0.00 0.02 1.40", "W 3.08 -0.21 -0.04", "S 4.68 -0.94 1.55", "S 4.71 -0.93 -1.59", "S -2.80 1.62 1.54", "S -2.88 1.68 -1.54", "W -1.32 2.79 -0.02", "S -1.53 4.53 1.56", "S -1.52 4.55 -1.58", "W 1.32 2.79 -0.02", "S 2.80 1.62 1.54", "S 2.88 1.68 -1.54", "S 1.53 4.53 1.56", "S 1.52 4.55 -1.58", "W -1.72 -2.57 -0.03", "S 0.00 -3.26 1.55", "S 0.00 -3.37 -1.54", "W 1.72 -2.57 -0.03", "S 3.15 -3.59 1.55", "S 3.16 -3.61 -1.59", "S -3.15 -3.59 1.55", "S -3.16 -3.61 -1.59", "S -4.68 -0.94 1.55", "S -4.71 -0.93 -1.59", "W -3.08 -0.21 -0.04"], "top_of_the_path": ["Ca 0.00 0.06 0.00", "W 3.14 -0.19 0.00", "S 4.72 -0.93 1.58", "S 4.72 -0.93 -1.58", "S -2.88 1.68 1.53", "S -2.88 1.68 -1.53", "W -1.36 2.83 0.00", "S -1.53 4.56 1.58", "S -1.53 4.56 -1.58", "W 1.36 2.83 0.00", "S 2.88 1.68 1.53", "S 2.88 1.68 -1.53", "S 1.53 4.56 1.58", "S 1.53 4.56 -1.58", "W -1.71 -2.63 0.00", "S 0.00 -3.39 1.53", "S 0.00 -3.39 -1.54", "W 1.71 -2.63 0.00", "S 3.16 -3.61 1.58", "S 3.16 -3.61 -1.58", "S -3.16 -3.61 1.58", "S -3.16 -3.61 -1.58", "S -4.72 -0.93 1.58", "S -4.72 -0.93 -1.58", "W -3.14 -0.19 0.00"]}, "run_times": ["relaxation with r²SCAN+rVV10 in our DFT code (3 atoms): 5 s on 8 vCPUs (AMD EPYC).", "starting structures, relaxed by the learned potential PET-MAD-S 1.6 (74 atoms): 61 s on 4 vCPUs (AMD EPYC).", "r²SCAN+rVV10 relaxations in our DFT code, with searches for lower electronic states, 22 runs (74 to 75 atoms): 188 to 836 s each on 16 vCPUs (AMD EPYC, AMD EPYC 9755, Intel Xeon).", "a search for resting places and paths, by the learned potential PET-MAD-S 1.6 (75 atoms): 247 s on 8 vCPUs (Intel Xeon).", "r²SCAN+rVV10 climbing elastic band in our DFT code, with a search for lower electronic states at its top (75 atoms): 657 s on 16 vCPUs (AMD EPYC).", "single points in our DFT code, with searches for lower electronic states, by r²SCAN+rVV10, rev-vdW-DF2, RPBE, 5 runs (1 to 75 atoms): 56 to 1,785 s each on 16 vCPUs (AMD EPYC, AMD EPYC 9755, Intel Xeon).", "HSE06+rVV10 single point in our DFT code, started from r²SCAN+rVV10's, with searches for lower electronic states, 2 runs (75 atoms): 61 to 69 s each on one H100.", "single points in our DFT code, with searches for lower electronic states, by r²SCAN+rVV10 (74 atoms): 262 s on 16 vCPUs (Intel Xeon).", "HSE06+rVV10 single point in our DFT code, started from r²SCAN+rVV10's, with searches for lower electronic states, 2 runs (1 to 74 atoms): 23 to 67 s each on one H200.", "r²SCAN+rVV10 relaxation of the solid metal in our DFT code (1 atoms): 32 s on 8 vCPUs (AMD EPYC)."]}